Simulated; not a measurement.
{"step": "CHCCHCHCHO* → CHCCHCHCO* + H*", "face": "Mo(110)", "about": "Part of a network of reactions for the thermal atomic layer deposition of Mo on itself. The slab was cut from the crystal at rev-vdW-DF2's lattice (a = 3.149 Å), and is 6.7 Å thick, with its lowest 50% of atoms held. In rev-vdW-DF2's tests of this slab with Cl, CO and an adatom, a finer k-mesh than the energies' moved an energy of adsorption by up to 0.03 eV (1.5%), a wider cell (where the site was the same) by 0.02 eV (0.8%), and more held layers by 0.02 eV (0.9%), where the percentages are of those energies' mean size. ", "method": "Plane-wave PAW DFT in our DFT code. rev-vdW-DF2 made the structures and vibrations, from starts that learned potentials proposed, and r²SCAN+rVV10, optB88-vdW and RPBE are single points on those structures. optB88-vdW is close kin to rev-vdW-DF2, so their agreement shows little, and RPBE has no dispersion, so it binds large fragments too weakly. A star marks what is adsorbed. Each fragment is alone in its cell on a clean face, where a film that grows is crowded and rough. Energies are electronic, with no zero-point energy unless they say so. The slab is Mo64, with its lowest 32 atoms held, in a cell of 1.12 nm² by 22.5 Å, with a dipole correction. Its k-mesh is 2×2 shifted for structures and 3×3 for energies, which are extrapolated from a Gaussian smearing of 0.2 eV. Each energy had a search for lower electronic states. rev-vdW-DF2's also tested for a magnet, and the other methods have spin only where it found one. Wavenumbers are with the slab held still, so by the reduced mass the stretch of a bond to one of its atoms is too low, by up to about half where that atom is much the lighter. Reactants and products are each at their lowest found, and apart, from runs that aren't among those timed here. Free molecules and solids were relaxed in rev-vdW-DF2 too, in cells and meshes of their own, and each method has one cutoff for them and the slab. Atoms count as bonded within 1.22 times the sum of their covalent radii plus 0.1 Å, and hollows of different stacking aren't told apart.", "search": "The learned potential PET-MAD began 18 scans and 40 guesses with the bonds half made, and refined the lowest, which it also tried at 24 other places. Another learned potential climbed from 32 copies of the lowest tops. DFT tried 2 of the lowest paths, and a lower one may exist. Moves between sites and conformers are taken to be faster than the step. One calculator jumped between all these structures, which is the likely cause of any warning on its trajectory's energy.", "known_errors": ["Against 15 barriers of small molecules on Ru, Rh, Ir and NiAl, derived from measurements (three are those of functionals that match molecular beams, one of them RPBE), the mean absolute error was 0.41 eV (46% of the mean size) in rev-vdW-DF2, 0.50 (55%) in r²SCAN+rVV10, 0.35 (39%) in optB88-vdW and 0.16 (18%) in RPBE. On average rev-vdW-DF2 put the 7 from the gas 0.56 eV (77%) too low, the 5 splittings on the surface 0.29 eV (31%) too low and the 3 recombinations 0.28 eV (22%) too high. In rev-vdW-DF2, 29 differences between them of over 0.2 eV (0.87 on average) were 58% off, and 86% had the right sign. So rev-vdW-DF2 missed our pass mark (0.2 eV and 25%, with differences under 50% off and 85% right in sign). RPBE met it. Trends between faces are barely tested. No measured case had a halogen, a precursor or a large ligand, or was on Mo or a silicide.", "A random 162 steps were searched again on PET-MAD alone, about three times as hard and from another seed. In rev-vdW-DF2 its top was over 0.1 eV lower (about 14% of a typical barrier) in 24, and that much higher in 11. Only 10 of the lower ones were converged saddles that lead to the products, and those were at most 0.5 eV lower.", "As a test of the program alone, VASP made r²SCAN+rVV10 single points on the same structures for 1099 steps of smaller fragments without spin. Its barriers differed from our DFT code's by a mean 0.004 eV (0.6% of their mean size), and by at most 0.03."], "outcome": "The top is a saddle that was converged on DFT's forces, with a negative curvature along its mode. DFT relaxations from its two sides gave the structures before and after it. Those could stop at 0.05 eV/Å, so either may be a shelf and no true minimum.", "top_above_the_reactants_eV": {"rev-vdW-DF2": 0.28, "r²SCAN+rVV10": 0.28, "optB88-vdW": 0.3, "RPBE": 0.29, "range": "0.02 eV, 7% of their mean size (0.02 eV without RPBE)"}, "top_above_the_free_molecule_eV": {"rev-vdW-DF2": -5.94, "r²SCAN+rVV10": -6.51, "optB88-vdW": -5.66, "RPBE": -4.11, "range": "2.40 eV, 43% of their mean size (0.85 eV without RPBE)", "signs": "agree"}, "reaction_energy_eV": {"rev-vdW-DF2": -0.62, "r²SCAN+rVV10": -0.68, "optB88-vdW": -0.62, "RPBE": -0.61, "range": "0.07 eV, 11% of their mean size (0.06 eV without RPBE)", "signs": "agree"}, "rates": {"about": "By transition-state theory, at kT/h over the highest in free energy of the top and the two sides, with no tunnelling, diffusion or count of equivalent paths. Where two fragments meet, a constant is per site, and is to be multiplied by both coverages. The adsorbate's atoms vibrate harmonically on a rigid slab, with imaginary modes and those under 50 cm⁻¹ raised to that, which understates the entropy of what is loosely bound.", "°C": [200, 300, 400], "forward": {"rev-vdW-DF2_zero_point_change_to_the_top_eV": -0.13, "rev-vdW-DF2_prefactor_over_the_top_at_300_°C_per_s": "1.0e+13", "log10_rate_constant_per_s": {"rev-vdW-DF2": [11.3, 11.6, 11.9], "r²SCAN+rVV10": [11.3, 11.6, 11.9], "optB88-vdW": [11.1, 11.5, 11.8], "RPBE": [11.2, 11.6, 11.8], "range": [0.2, 0.1, 0.1], "range_without_RPBE": [0.2, 0.1, 0.1]}}, "backward": {"rev-vdW-DF2_zero_point_change_to_the_top_eV": -0.02, "rev-vdW-DF2_prefactor_over_the_top_at_300_°C_per_s": "1.1e+13", "log10_rate_constant_per_s": {"rev-vdW-DF2": [3.6, 5.3, 6.5], "r²SCAN+rVV10": [2.9, 4.8, 6.0], "optB88-vdW": [3.4, 5.1, 6.4], "RPBE": [3.7, 5.4, 6.5], "range": [0.8, 0.6, 0.5], "range_without_RPBE": [0.7, 0.5, 0.5]}}, "from_the_gas": {"about": "Of an ideal gas that is trapped at every collision, and then either leaves or takes this step, on 15 sites a nm².", "collisions_per_site_and_s_at_10_Pa": [9000.0, 8200.0, 7600.0], "log10_chance_per_collision": {"rev-vdW-DF2": [0.0, 0.0, 0.0], "r²SCAN+rVV10": [0.0, 0.0, 0.0], "optB88-vdW": [0.0, 0.0, 0.0], "RPBE": [0.0, 0.0, 0.0], "range": [0.0, 0.0, 0.0], "range_without_RPBE": [0.0, 0.0, 0.0]}}}, "in_rev-vdW-DF2": {"apart": {"CHCCHCHCHO*": "C to 3 Mo (×3); C to 1 Mo (×2); H to 1 Mo; O to 2 Mo", "CHCCHCHCO*": "C to 3 Mo (×3); C to 1 Mo (×2); O to 2 Mo", "H*": "H to 3 Mo"}, "along_the_path": {"before": {"eV_against_the_top_on_the_structures_mesh": -0.29, "parting_C8–H9_Å": 1.16, "bonded": "C to 3 Mo (×3); C to 1 Mo (×2); H to 1 Mo; O to 2 Mo"}, "top": {"eV_against_the_top_on_the_structures_mesh": 0.0, "parting_C8–H9_Å": 1.55, "bonded": "C to 3 Mo (×3); C to 1 Mo (×2); H to 1 Mo; O to 2 Mo"}, "after": {"eV_against_the_top_on_the_structures_mesh": -0.9, "parting_C8–H9_Å": 3.11, "bonded": "C to 3 Mo (×3); C to 1 Mo (×2); H to 3 Mo; O to 2 Mo"}}, "at_the_top": {"bonds_to_the_slab_Å": {"C1–Mo(s)": [2.23, 2.23, 2.28], "C3–Mo(s)": [2.15, 2.28, 2.29], "C4–Mo(s)": [2.38], "C6–Mo(s)": [2.43], "C8–Mo(s)": [2.12, 2.47, 2.52], "H9–Mo(s)": [1.81], "O10–Mo(s)": [2.15, 2.23]}, "own_bonds_Å": {"C1–C3": 1.45, "C3–C4": 1.44, "C4–C6": 1.41, "C6–C8": 1.43, "C8–O10": 1.39}, "bader_charge_e": -2.29, "bader_charges_e": {"C1": -0.64, "C3": -0.57, "C4": -0.09, "C6": -0.1, "C8": 0.12, "O10": -1.08}, "work_function_eV": {"clean": 4.84, "with_it": 4.36}, "d_band_centre_of_the_bonded_atoms_when_clean_eV": -0.21, "largest_move_of_a_slab_atom_Å": 0.23, "wavenumbers_cm-1": "944i 167 202 248 302 333 342 382 398 432 478 493 552 651 714 727 786 850 874 967 1017 1096 1170 1247 1370 1404 1619 2958 3040 3057", "structure_Å": "C1 0.00 0.00 1.52; H2 -0.48 -0.16 2.50; C3 1.38 0.44 1.51; C4 2.21 1.13 2.46; H5 1.74 1.83 3.16; C6 3.62 1.01 2.48; H7 4.19 1.67 3.15; C8 4.38 0.14 1.63; H9 4.18 -1.38 1.78; O10 5.76 0.25 1.71; Mo(s) -1.52 -0.91 0.09; Mo(s) 0.14 1.65 0.03; Mo(s) 1.24 -1.12 0.04; Mo(s) 2.90 1.55 0.22; Mo(s) 3.89 -1.13 0.01; Mo(s) 5.68 1.60 0.04; Mo(s) 6.72 -0.98 0.11"}}, "notes": ["No barrier was sought between the gas and its adsorbed state."], "run_times": ["a search for a fragment's poses with the learned potential PET-MAD (74 atoms): 608 s on 16 vCPUs (AMD EPYC).", "a search for a step's saddles with the learned potential PET-MAD (74 atoms): 553 s on 16 vCPUs (AMD EPYC).", "rev-vdW-DF2 search for a saddle and its ends in our DFT code, with the learned potential PET-MAD choosing the steps (74 atoms): 620 s on 16 vCPUs (AMD EPYC).", "rev-vdW-DF2 relaxation of a slab in our DFT code (64 atoms): 29 s on 16 vCPUs (AMD EPYC).", "rev-vdW-DF2 single point on a slab in our DFT code, with a search for lower electronic states, 3 runs (64 to 74 atoms): 19 to 421 s each on 16 vCPUs (AMD EPYC).", "r²SCAN+rVV10 single point on a slab in our DFT code, with a search for lower electronic states, 2 runs (64 to 74 atoms): 123 to 173 s each on 16 vCPUs (AMD EPYC).", "optB88-vdW single point on a slab in our DFT code, with a search for lower electronic states, 2 runs (64 to 74 atoms): 37 to 74 s each on 16 vCPUs (AMD EPYC).", "RPBE single point on a slab in our DFT code, with a search for lower electronic states, 2 runs (64 to 74 atoms): 32 to 61 s each on 16 vCPUs (AMD EPYC).", "searches for saddles and their ends with a learned potential, and not DFT (74 atoms): 22 s on one shared H100.", "rev-vdW-DF2 force constants of an adsorbate by finite differences in our DFT code, 2 runs (74 atoms): 552 to 567 s each on 16 vCPUs (AMD EPYC)."]}